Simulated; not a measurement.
{"formula": "Ca2CuGa3", "space_group": "Pmm2", "property": "optical response and colour of a metal", "method": {"name": "r²SCAN", "program": "dft", "known_error": "In our tests on 21 metals, its reflectance near 633 nm missed the measured one by 4 percentage points in the median, but by 19 to 28 in copper, TiN and AuAl₂, and in an earlier test by 38 in VN."}, "notes": ["The spectrum is that of independent particles, without local fields or spin–orbit coupling. The free electrons' damping isn't calculated, but taken as 0.1 eV. The transitions between bands are smeared by 0.1 eV, and their lifetimes, which would smooth peaks and dips, are left out.", "A reflectance is a flat surface's at normal incidence, and the colour is that of its mirror reflection in daylight. They and ε are means over polarisations. The film is free-standing and has that mean ε, and the sunlight is AM1.5G. The sphere is far smaller than the wavelength, and a value for a range is a mean over photon energy. The dip is the lowest clear local minimum from 390 to 750 nm, and its place is only rough.", "The lowest plasmon is taken as the first energy at which ε₁ rises through zero with an ε₂ under 2, or under 5 if that zero is sharp. The strongest peak of energy loss can lie far higher. Over 8 eV ε₁ often grazes zero, so the plasmon can be many eV wide, and another zero could have counted. Its energy hasn't been tested against measurement."], "values": {"unscreened_plasma_energy_of_free_electrons_eV": 5.52, "least_unscreened_plasma_energy_over_polarisations_eV": 4.11, "polarisation_of_plasmon_and_onset": "along a", "lowest_plasmon_eV": 12.75, "interband_onset_eV": null, "reflectance_percent": {"450 nm": 42, "550 nm": 63, "633 nm": 71, "650 nm": 70}, "permittivity_at_633_nm": {"ε1": -5.9, "ε2": 22}, "dip_in_reflectance": {"wavelength_nm": 420, "reflectance_percent": 37}, "interband_ε2": {"0.5 eV": 20, "0.75 eV": 25, "1 eV": 27, "1.25 eV": 11, "1.5 eV": 13, "2 eV": 21, "3 eV": 8.5, "5 eV": 5.6}, "plasmonic_quality_−ε1/ε2_at_633_nm": 0.27, "colour_CIELAB": {"L*": 84, "a*": 2, "b*": 20, "C*": 20}, "sunlight_absorbed_by_an_opaque_piece_percent": 35, "daylight_through_a_10_nm_film_percent": 32, "width_of_hyperbolic_range_eV": 0.0, "absorption_of_a_small_sphere_in_water_um2_per_um3": {"400 to 700 nm": 28, "700 to 1350 nm": 4.6}, "mean_interband_ε2_from_800_to_2500_nm": 20}, "structure": {"cell": {"a": 3.823, "b": 4.318, "c": 7.636}, "sites": [["Ca", "1a", 0, 0, 0], ["Ca", "1b", 0, 0.5, 0.4866], ["Cu", "1c", 0.5, 0, 0.3267], ["Ga", "1c", 0.5, 0, 0.6513], ["Ga", "1d", 0.5, 0.5, 0.1663], ["Ga", "1d", 0.5, 0.5, 0.8285]], "relaxed_in": "r²SCAN", "starting_structure": "a calculated one from the Alexandria database"}, "ground_state": {"method": "r²SCAN", "program": "dft", "energy_above_hull_meV_per_atom": 18, "magnetic_order": "none"}, "notes_on_the_results": {"notes": ["The free electrons' plasma energy is 5.52 eV (7.2 along a, 4.7 along b and 4.1 along c). The plasmon is given for light polarised along a, where the crystal conducts best. That polarisation's ε₁ first rises through zero at 2.42 eV, but with an ε₂ of 3.5 that is too damped to count as a plasmon. With such a loss a zero counts only if its width is under a fifth of its energy, and this one's width is 0.66 eV. The lowest zero that is sharp, or has little loss, is the plasmon at 12.75 eV.", "Up to 8 eV, the mean ε₂ of the transitions between bands has local peaks of 27 at 0.9 eV, 22 at 1.9 eV and 9.5 at 3.2 eV. For light polarised along a, the ε₂ of the transitions between bands is already over 1 at 0.3 eV, the lowest energy that is looked at, so no onset is given. A clear window, in which it stays under 1 just above the plasmon, is looked for only where the plasmon lies under 5 eV.", "At 633 nm, by axis, ε is −7.4 + 1.8i along a, −5.6 + 31i along b and −4.7 + 33i along c. Depending on the polarisation, it reflects 86% along a, 64% along b and 64% along c, a contrast of 22 points.", "Between 0.5 and 5 eV, a small sphere of it in water absorbs with its most prominent peak at 2.16 eV, where its cross-section for each volume is 50 μm² per μm³ and ε is −3.7 + 1.8i for the polarisation that absorbs most. By 5 eV that cross-section has risen further, to 79. The sphere's plasmon needs ε₁ near −3.5 and a small ε₂.", "From 4.07 eV to 5.52 eV, ε₁ is negative for one polarisation and positive for another, and that is the widest of several such stretches. But to count as hyperbolic it has to be larger in size than ε₂ in both, and no such range is 0.05 eV wide. Within that stretch it comes nearest at 4.20 eV, where ε is 0.64 + 4.3i along a, −2.1 + 7.8i along b and −4.2 + 12i along c.", "The remaining notes are on the crystal's structure and ground state.", "The crystal lies 18 meV per atom above another structure of this formula, one from Alexandria in space group Cm."]}, "run_times": {"this_property": ["r²SCAN single point with independent-particle optics (6 atoms, 448 k-points, 224-point k-mesh for the optics, 88 bands, k·p interpolation between the k-points): 91 s on 4 vCPUs (Intel Xeon)."]}}